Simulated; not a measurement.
{"formula": "Cr3RhP4", "space_group": "Pm", "property": "Bader charges", "method": {"name": "r²SCAN, with Bader's analysis of the density", "program": "our DFT code", "known_error": "In our tests on over 100 crystals, our DFT code's and VASP's mean charges of an element differed by 0.01 e in the median, and by about 0.3 e at most, in perchlorates, where our DFT code's match a calculation with all the electrons."}, "notes": ["Sites are numbered by element in the order of the structure's list, and are given only where an element's atoms differ by 0.05 e or more.", "A Bader charge is not an oxidation state: in a salt it's usually smaller, and in an alloy it also counts how the atoms share the space.", "Our own script averages the atoms' charges, and gives any maximum of the density on a bond between two like atoms of a non-metal or metalloid to those atoms.", "Electrons between the atoms, as in an electride, count as an atom's unless the density has a maximum there.", "The remaining notes are on the crystal's structure and ground state.", "r²SCAN puts the magnetic metals Cr, Fe and Co too low in energy beside many of their compounds, so one that has been made can seem unstable, most of all where that element is among its competing phases.", "r²SCAN can give a metal moments that are too large, or that the real one lacks, and can choose the wrong order."], "caution": "The crystal's structure or ground state is in some doubt; see the notes after the results.", "values": {"mean_charges_e": {"Cr": 0.99, "Rh": -0.06, "P": -0.73}, "charges_of_unlike_sites_e": {"Cr1": 1.02, "Cr2": 0.95, "Cr3": 1.01, "P1": -0.64, "P2": -0.66, "P3": -0.82, "P4": -0.79}, "mean_basin_volumes_Å3": {"Cr": 9.7, "Rh": 14.7, "P": 16.5}}, "structure": {"cell": {"a": 5.345, "b": 3.447, "c": 5.954, "beta": 90.33}, "sites": [["Cr", "1a", 0, 0, 0], ["Cr", "1a", 0.5, 0, 0.0846], ["Cr", "1b", 0.5188, 0.5, 0.4892], ["Rh", "1b", 0.0168, 0.5, 0.586], ["P", "1a", 0.3163, 0, 0.715], ["P", "1a", 0.8147, 0, 0.3668], ["P", "1b", 0.2091, 0.5, 0.2111], ["P", "1b", 0.6937, 0.5, 0.8681]], "relaxed_in": "r²SCAN", "starting_structure": "a calculated one, made by putting other elements into a structure from the Materials Project or the Crystallography Open Database and relaxing it with the learned potential PET-OMat"}, "ground_state": {"method": "r²SCAN", "program": "our DFT code", "energy_above_hull_meV_per_atom": 46, "magnetic_order": "ferrimagnetic"}, "notes_on_the_results": {"notes": ["The remaining notes are on the crystal's structure and ground state.", "Against the structure on which the magnetic orders were first compared, the lowest one's relaxation strains the crystal by up to 1.5% and shifts atoms by up to 0.09 Å."]}, "run_times": {"this_property": ["Our DFT code, r²SCAN single point with Bader charges (8 atoms, 784 k-points, spin-polarised): 67 s on 16 vCPUs (AMD EPYC)."]}}